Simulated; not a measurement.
{"formula": "BaGaF5", "space_group": "P2_12_12_1", "property": "electronic permittivity and Born charges", "method": {"name": "HSE06 perturbation theory, with the ions held, on the structure from r²SCAN", "program": "dft", "known_error": "In our tests of HSE06 on 19 crystals without moments, the electronic permittivity was typically 2% from the measured one, and at worst 35% too low."}, "notes": ["The indices and the reflectance, at normal incidence, hold well below the gap and above the vibrations, and the polarisability is by Clausius and Mossotti's relation. A single permittivity is a mean over directions, and the single index and the reflectance follow from the mean electronic permittivity. The principal indices are listed lowest first, and the birefringence is their spread.", "Tensors have x along a and y in the plane of a and b, and a Born tensor is that of the atom at its site's listed position, with a row for each direction of the field. An element's sites are numbered in the structure's order.", "The structure's stability wasn't tested in HSE06.", "The remaining notes are on the crystal's structure and ground state.", "The gap of a halide in r²SCAN is typically 25 to 35% too narrow, by our tests."], "caution": "The crystal's structure or ground state is in some doubt; see the notes after the results.", "values": {"electronic_permittivity": 2.27, "refractive_index": 1.51, "principal_refractive_indices": [1.496, 1.506, 1.515], "birefringence": 0.019, "reflectance_below_the_gap": 0.041, "electronic_polarisability_Å3_per_formula_unit": 6.91, "electronic_permittivity_tensor": [[2.24, 0, 0], [0, 2.27, 0], [0, 0, 2.29]], "born_charges_e": [{"site": "Ba", "mean": 2.67, "tensor": [[2.61, -0.04, 0.03], [-0.03, 2.68, -0.02], [-0.03, -0.03, 2.72]]}, {"site": "Ga", "mean": 3.03, "tensor": [[2.98, -0.13, -0.06], [0.04, 2.97, 0.06], [0.08, 0.04, 3.14]]}, {"site": "F1", "mean": -1.14, "tensor": [[-1.23, -0.24, 0.43], [-0.26, -0.96, 0.15], [0.43, 0.14, -1.25]]}, {"site": "F2", "mean": -1.11, "tensor": [[-0.91, -0.19, -0.13], [-0.21, -1.12, 0.1], [-0.16, 0.11, -1.3]]}, {"site": "F3", "mean": -1.14, "tensor": [[-1.11, 0, -0.12], [0, -1.2, 0], [-0.13, -0.01, -1.1]]}, {"site": "F4", "mean": -1.17, "tensor": [[-1.17, 0.31, -0.08], [0.31, -1.17, 0.11], [-0.08, 0.09, -1.16]]}, {"site": "F5", "mean": -1.14, "tensor": [[-1.16, -0.22, -0.09], [-0.24, -1.2, -0.15], [-0.06, -0.14, -1.04]]}]}, "structure": {"cell": {"a": 4.93, "b": 5.679, "c": 13.933}, "sites": [["Ba", "4a", 0.2243, 0.1561, 0.1586], ["Ga", "4a", 0.1802, 0.1428, 0.4152], ["F", "4a", 0.0158, 0.8619, 0.002], ["F", "4a", 0.0356, 0.8945, 0.4846], ["F", "4a", 0.1189, 0.648, 0.1701], ["F", "4a", 0.1612, 0.0731, 0.8295], ["F", "4a", 0.1905, 0.6018, 0.8447]], "relaxed_in": "r²SCAN", "starting_structure": "a measured one from the Crystallography Open Database"}, "ground_state": {"method": "r²SCAN", "program": "dft", "energy_above_hull_meV_per_atom": 0, "magnetic_order": "none"}, "notes_on_the_results": {"notes": ["The remaining notes are on the crystal's structure and ground state.", "Learned potentials relaxed some other structures of this formula and put them higher, and DFT didn't calculate them, so one may still be lower."]}, "run_times": {"this_property": ["HSE06 single point (28 atoms, 8 k-points): 31 s on 16 vCPUs (AMD EPYC).", "HSE06 DFPT permittivity and Born charges with their ground state (28 atoms, 8 k-points): 7.5 min on 16 vCPUs (AMD EPYC).", "Together these used 2.1 vCPU-hours."]}}